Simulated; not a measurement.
{"formula": "GeSe", "space_group": "Fm-3m", "property": "point defect", "of": {"defect": "Ge vacancy"}, "method": {"name": "r²SCAN supercell at one k-point, searched from several starting structures in PBEsol, corrected for its size, and set against HSE06's band edges", "program": "VASP 6.6.1, with our DFT code for the band edges and the permittivity, and pydefect 0.10.1 for the correction", "known_error": "This sort of defect wasn't checked systematically, but donors' levels deeper than 0.1 eV were 0.4 eV from measured ones on average, and anion vacancies' 0.6 eV; formation energies were 0.5 eV off for Schottky and Frenkel pairs, nearly all in halides, and a like calculation of neutral oxygen vacancies was 0.8 eV off; those tests had no host whose gap r²SCAN closes."}, "notes": ["At a charge of 0 or above, the vacancy's holes can bond the anions around it in many ways. So further starting structures brought those anions together, or moved one towards the empty site. The most promising new structures, if any, were also relaxed in r²SCAN, and count where it finds them clearly lower. A still lower one isn't ruled out.", "The remaining notes are on the crystal's structure and ground state.", "A real form can lie above another if it is made at high pressure or temperature. DFT can also misrank two forms, as r²SCAN puts rutile above anatase, and hcp Co above bcc."], "caution": "Some of these results are doubtful; see the notes after them.", "values": {"stable_charges": null, "transition_levels": null, "formation_energy_with_fermi_level_at_valence_band_top_eV": null, "formation_energy_with_fermi_level_in_mid_gap_eV": null}, "structure": {"cell": {"a": 5.619}, "sites": [["Ge", "4a", 0, 0, 0], ["Se", "4b", 0.5, 0.5, 0.5]], "relaxed_in": "r²SCAN", "starting_structure": "a calculated one from the Materials Project"}, "ground_state": {"method": "r²SCAN", "program": "our DFT code", "energy_above_hull_meV_per_atom": 100, "magnetic_order": "none"}, "notes_on_the_results": {"notes": ["Charges from +2 to −2 were calculated, in a supercell of 54 atoms whose images lie 11.9 Å apart. There, at one mean-value k-point, away from Γ, VASP relaxed eleven defect structures with PBEsol, and then, with r²SCAN, the best at each charge that the defect held. A relaxation stops, often at its first step in the second functional, once it is predicted to gain under 4 meV more in the first or 8 meV in the second, and that gain is counted. One that runs out of steps may have up to 50 meV left. The size correction (after Kumagai and Oba) uses a static permittivity taken as over 200. In our DFT code's perturbation theory with r²SCAN a polar vibration is imaginary, at 119i cm⁻¹, perhaps only for want of k-points, and that vibration is taken as real and very soft. That functional gives this crystal next to no gap, so the permittivity is a rough one, from a coarse k-mesh that avoids the points of high symmetry.", "The band edges are HSE06's, by our DFT code, 0.2 eV apart. Aligned by the mean electrostatic potential, HSE06's valence-band top lies 0.09 eV below r²SCAN's, and its conduction-band bottom 0.06 eV above r²SCAN's, whose gap is 0.01 eV with the supercell's settings. Since its bands meet or nearly do, r²SCAN's edges needn't be the same states as HSE06's, so whatever rests on them is rough. Unless it is said below, a deep level stays put while those edges move, so its depth changes by that edge's shift.", "The defect's levels aren't settled, since the perfect crystal itself gains by the distortion that the defect sets off.", "What follows is what came out all the same, and none of it is settled. Started from the distortion around one of the defect's states, the perfect supercell falls by 1.29 eV in PBEsol, and each state's energy may hold a gain of that kind. As the Fermi level rises through the gap, the defect's charge goes from 0 to −1, then −2. (0/−1) is shallow: no deeper state of its hole was found, and a hydrogen-like model with a calculated band mass of 0.062 free-electron masses binds it by under 0.01 eV. (−1/−2) is shallow: no deeper state of its hole was found, and a hydrogen-like model with a calculated band mass of 0.062 free-electron masses binds it by under 0.01 eV.", "At a charge of −2, its 6 nearest Se (at first 2.81 Å away) move by under 0.05 Å on average.", "Formation energy, not settled: −2.93 eV with the Fermi level in mid-gap (−2.79 eV at the valence-band top and −3.09 eV at the conduction-band bottom), under the conditions of growth that favour the defect most, with a chemical potential, counted from the element at 0 K, of 0.00 eV for Ge, in equilibrium with elemental Ge. Where the energy is below zero, the defect would form until it had moved the Fermi level. These energies put the crystal 100 meV per atom above its competing phases of other formulas, so it is taken as level with them, which narrows the chemical potentials' range or fixes them.", "With so narrow a gap in r²SCAN the bands are far from parabolic, so the band mass is rough, and so is a shallow level's depth.", "The remaining notes are on the crystal's structure and ground state.", "Another structure of this formula, one from Alexandria in space group R-3m, whose strongest bonds, judged by their lengths, form layers, lies 97 meV per atom below the crystal.", "Another structure of this formula, a measured one (COD 1528768) in space group Pnma, whose strongest bonds, judged by their lengths, form layers, lies 64 meV per atom below the crystal.", "The ground state's bands, in r²SCAN, touch or overlap only slightly, and that functional can close a real gap."]}, "run_times": {"this_property": ["Our DFT code, r²SCAN single point, 2 runs (2 atoms): 4 s (6×6×6 k-mesh) and 6 s (17×17×17 k-mesh) on 4 vCPUs (AMD EPYC).", "Our DFT code, HSE06 single point with band energies, 4 runs (2 atoms, 7×7×7 k-mesh): from 9 s (bands at 2 k-points) to 18 s (bands at 3 k-points) on 16 vCPUs (AMD EPYC), summing to 62 s.", "Our DFT code, r²SCAN single point with band energies (2 atoms, 432 k-points, bands at 4 k-points): 4 s on 4 vCPUs (AMD EPYC).", "Our DFT code, r²SCAN DFPT permittivity and Born charges with their ground state (2 atoms, 6×6×6 k-mesh): 22 s on 4 vCPUs (AMD EPYC).", "Our DFT code, r²SCAN DFPT Γ-point phonons with their ground state (2 atoms, 6×6×6 k-mesh): 22 s on 4 vCPUs (AMD EPYC).", "pydefect, finite-size charge corrections, 7 runs: 2 to 3 s each on 4 vCPUs, summing to 16 s.", "Its runs, timed or not, include those on the perfect crystal, and any on an element, but not those behind its hull of competing phases."]}}